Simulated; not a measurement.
{"formula": "RbKPuF6", "space_group": "P-31c", "property": "electric field gradients and quadrupole couplings", "method": {"name": "r²SCAN+U (U = 1 eV on Pu)", "program": "dft", "known_error": "In our tests on 74 crystals, none a known magnet or with a U, 83 quadrupole couplings lay typically 10% from the measured ones, but small ones can be far off, and in four salts with nearly degenerate d orbitals Fe's Mössbauer splittings were mostly 1.6 to 3 times too large."}, "notes": ["The gradients are for atoms at rest. Vzz is the tensor's principal value of largest size. A coupling is the size of eQVzz/h, for the isotope's tabulated quadrupole moment Q (Stone, IAEA, INDC(NDS)-0833, 2021).", "Spin–orbit coupling is left out, which can move the gradients at and beside Pu. In our tests it moved some heavy elements' by next to nothing, and Bi's in Bi₂Se₃ by over half.", "The remaining notes are on the crystal's structure and ground state.", "With spin–orbit coupling a gap in r²SCAN+U is usually too narrow, so it needn't be nearer the real one than the gap without.", "r²SCAN+U can choose the wrong magnetic order, or give one to a crystal that really has none."], "caution": "Some of these results are doubtful; see the notes after them.", "structure": {"cell": {"a": 6.646, "c": 10.245}, "sites": [["Rb", "2b", 0, 0, 0], ["K", "2c", "1/3", "2/3", 0.25], ["Pu", "2d", "2/3", "1/3", 0.25], ["F", "12i", 0.054, 0.3928, 0.6385]], "relaxed_in": "r²SCAN+U (U = 1 eV on Pu)", "starting_structure": "a calculated one from the Alexandria database"}, "values": {"sites": {"Rb": {"Vzz_1e21_V_per_m2": 3.2, "asymmetry": 0.13, "isotope": "87Rb", "quadrupole_coupling_size_MHz": 10.3, "highest_NQR_line_MHz": 5.18}, "K": {"Vzz_1e21_V_per_m2": 1.76, "asymmetry": 0.32, "Vzz_axis": "along c", "isotope": "39K", "quadrupole_coupling_size_MHz": 2.56, "highest_NQR_line_MHz": 1.3}, "Pu": {"Vzz_1e21_V_per_m2": null}, "F": {"Vzz_1e21_V_per_m2": 3.66, "asymmetry": 0.12}}}, "ground_state": {"method": "r²SCAN+U", "program": "dft", "energy_above_hull_meV_per_atom": 88, "magnetic_order": "ferromagnetic", "kind_of_order_is_decided_in_this_method": false}, "notes_on_the_results": {"notes": ["In 10²¹ V/m², Vzz comes out as −43.8 (asymmetry 0.89) at Pu. That isn't given as a value, since the f shell may be partly filled, and this calculation can't be relied on for which of its orbitals are filled.", "The gradients are those of the magnetic state, whose order, uneven filling of the orbitals or slight distortion can give a site a gradient or an asymmetry that the structure's symmetry forbids. Where it makes a site's atoms differ, the largest is given. Vzz runs from +3.15 to +3.66 at F. An NQR line leaves out the hyperfine field of that order, which would split it.", "Where the asymmetry is near 1, Vzz's sign and axis say little.", "The remaining notes are on the crystal's structure and ground state.", "The ground state's moments on plutonium are the spins alone, without the orbital moments that spin–orbit coupling brings. The real moments on plutonium, and their order, may be quite different, or they may vanish.", "The magnetic order is undecided, since the lowest states are too close to rank with confidence.", "An order of the f orbitals strains the crystal by up to 1.2% and shifts atoms by up to 0.04 Å, which is averaged out in the structure that is given.", "The electrons with a U may settle in several states, and this is the lowest that a search found in this cell. An order of f orbitals can distort a crystal far more here than it really does."]}, "run_times": {"this_property": ["r²SCAN+U single point with electric field gradients (18 atoms, 108 k-points, spin-polarised): 53 s on 16 vCPUs (Intel Xeon)."]}}